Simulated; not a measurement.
{"formula": "SrReO4Cl", "space_group": "C2/m", "property": "electric field gradients and quadrupole couplings", "method": {"name": "r²SCAN", "program": "dft", "known_error": "In our tests on 74 crystals, 83 quadrupole couplings of various elements lay typically 10% from the measured ones, and within 25% four times in five, though small ones can be far off."}, "notes": ["The gradients are for atoms at rest. Vzz is the tensor's principal value of largest size. A coupling is the size of eQVzz/h, for the isotope's tabulated quadrupole moment Q (Stone, IAEA, INDC(NDS)-0833, 2021). A site's number counts its element's sites in the structure's order. The gradients are calculated with harder PAW data than usual, which can change the gradients at elements other than Re by about a tenth.", "Spin–orbit coupling is left out, which can move the gradients at and beside Re. In our tests it moved some heavy elements' by next to nothing, and Bi's in Bi₂Se₃ by over half.", "The remaining notes are on the crystal's structure and ground state.", "The gap in r²SCAN is typically 20 to 30% too narrow, by our tests."], "caution": "The crystal's structure or ground state is in some doubt; see the notes after the results.", "values": {"sites": {"Sr": {"Vzz_1e21_V_per_m2": -2.85, "asymmetry": 0.34, "isotope": "87Sr", "quadrupole_coupling_size_MHz": 21.0, "highest_NQR_line_MHz": 3.47}, "Re": {"Vzz_1e21_V_per_m2": -6.26, "asymmetry": 0.68, "Vzz_axis": "at 14° to its shortest bond (to O)", "isotope": "187Re", "quadrupole_coupling_size_MHz": 294, "highest_NQR_line_MHz": 81.9}, "O1": {"Vzz_1e21_V_per_m2": 2.64, "asymmetry": 0.45, "isotope": "17O", "quadrupole_coupling_size_MHz": 1.63, "highest_NQR_line_MHz": 0.472}, "O2": {"Vzz_1e21_V_per_m2": 3.04, "asymmetry": 0.35, "isotope": "17O", "quadrupole_coupling_size_MHz": 1.88, "highest_NQR_line_MHz": 0.553}, "O3": {"Vzz_1e21_V_per_m2": 3.45, "asymmetry": 0.49, "isotope": "17O", "quadrupole_coupling_size_MHz": 2.14, "highest_NQR_line_MHz": 0.614}, "Cl": {"Vzz_1e21_V_per_m2": 1.73, "asymmetry": 0.18, "isotope": "35Cl", "quadrupole_coupling_size_MHz": 3.42, "highest_NQR_line_MHz": 1.72}}}, "structure": {"cell": {"a": 10.59, "b": 7.813, "c": 7.271, "beta": 105.71}, "sites": [["Sr", "4i", 0.2109, 0, 0.1275], ["Re", "4i", 0.3653, 0, 0.7402], ["O", "4i", 0.3008, 0, 0.4965], ["O", "4i", 0.466, 0, 0.2077], ["O", "8j", 0.185, 0.3219, 0.156], ["Cl", "4i", 0.0256, 0, 0.7604]], "relaxed_in": "r²SCAN", "starting_structure": "a calculated one, made by putting other elements into a structure from the Materials Project or the Crystallography Open Database and relaxing it with the learned potential PET-OMat"}, "ground_state": {"method": "r²SCAN", "program": "dft", "energy_above_hull_meV_per_atom": 40, "magnetic_order": "none"}, "notes_on_the_results": {"notes": ["By Löwdin's projections, Re's d orbitals hold 4.56 electrons, and dxy + dx²−y² − (dxz + dyz)/2 − dz² is −0.02, with z along the axis of Vzz. These counts move charge from anions to cations, so they compare only between sites with like neighbours, and to about 0.03 electron. A positive imbalance makes Vzz more positive, but uneven p orbitals, which aren't counted, often outweigh it.", "The remaining notes are on the crystal's structure and ground state.", "The crystal lies 40 meV per atom above another structure of this formula, one built by analogy with a form of PbReO₄Cl, in space group Pmn2_1."]}, "run_times": {"this_property": ["r²SCAN single point with electric field gradients (14 atoms, 144 k-points, 800 eV cutoff): 26 s on 16 vCPUs (Intel Xeon).", "r²SCAN single point (14 atoms, 144 k-points): 11 s on 16 vCPUs (Intel Xeon).", "Together these used 9.9 vCPU-minutes."]}}